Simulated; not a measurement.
{"formula": "UO3", "space_group": "Pm-3m", "property": "point defect", "of": {"defect": "Sb on U's site"}, "method": {"name": "HSE06 supercell at one k-point, with the atoms held where r²SCAN left them after a search in PBEsol, and corrected for its size", "program": "VASP 6.6.1, with our DFT code for the band gap and the permittivities, and pydefect 0.10.1 for the correction", "known_error": "Only two deep acceptors' levels were checked, which were 0.06 and 0.13 eV deeper than measured; it binds localised holes less deeply than our study in r²SCAN, by up to 2 eV in the widest gaps."}, "notes": ["This Sb has no valence electron left to give once the defect's charge is −1, so at +1 the further holes are on the host's atoms. Only the nearest neighbours are listed, so longer bonds may be left out.", "The remaining notes are on the crystal's structure and ground state.", "A real form can lie above another if it is made at high pressure or temperature. DFT can also misrank two forms, as r²SCAN puts rutile above anatase, and hcp Co above bcc.", "Where empty 5f levels set the gap, that in r²SCAN can be far narrower than a hybrid functional's, and we haven't tested it against measurement.", "With spin–orbit coupling a gap in r²SCAN is usually too narrow, so it needn't be nearer the real one than the gap without."], "caution": "Some of these results are doubtful; see the notes after them.", "structure": {"cell": {"a": 4.14}, "sites": [["U", "1a", 0, 0, 0], ["O", "3d", 0.5, 0, 0]], "relaxed_in": "r²SCAN", "starting_structure": "a measured one from the Crystallography Open Database"}, "values": {"host_band_gap_eV": 3.24, "stable_charges": null, "transition_levels": [{"charges": "+1/0", "above_valence_band_eV": null, "below_conduction_band_eV": null}, {"charges": "0/-1", "above_valence_band_eV": 1.85, "below_conduction_band_eV": 1.39}]}, "ground_state": {"method": "r²SCAN", "program": "our DFT code", "energy_above_hull_meV_per_atom": 19, "magnetic_order": "none"}, "notes_on_the_results": {"notes": ["The perfect crystal gains by a distortion that a defect or a carrier set off in another calculation, so it is probably unstable at 0 K, and these numbers are for the undistorted form.", "Charges from +3 to −1 were calculated, in a supercell of 48 atoms whose images lie 10.1 Å apart. There, at one mean-value k-point, away from Γ, VASP relaxed 14 defect structures with PBEsol, and then, with r²SCAN, the best at each charge that the defect held. A relaxation stops, often at its first step in the second functional, once it is predicted to gain under 4 meV more in the first or 8 meV in the second, and that gain is counted. One that runs out of steps may have up to 50 meV left. The size correction (after Kumagai and Oba) uses a static permittivity of 23.", "VASP then ran HSE06 on four of the defect's structures and on the perfect cell, with the atoms held. Those are the states that were stable in r²SCAN or might become so, and the hybrid hasn't tested any other charge. The valence-band top is the perfect cell's highest level, moved by r²SCAN's step from its k-point to the true top, and the gap of 3.2 eV is HSE06's by our DFT code. These values leave out spin–orbit coupling, which narrows the ground state's gap by 0.84 eV.", "The study in r²SCAN has these doubts. At a charge of +2 the last hole lies on the host, is repelled by the defect, and is bound by less than the valence-band top moves from r²SCAN to HSE06, so that charge isn't counted. At a charge of +1, but for the move of the valence-band top to HSE06's, holes are bound hardly more deeply than in the perfect crystal, if at all, and may lie on the host. So that charge isn't counted. The charge 0 misses being stable by 0.12 eV. But its hole is taken to move with the valence-band top from r²SCAN to HSE06, which adds 0.70 eV, while those at +1 aren't, in much the same structure. So it may be stable, and its energy and levels aren't settled. Whether a charge more positive than 0 is stable isn't known, since that turns on an energy that this method can't give. The hybrid ran only on its structures, so a level beside a charge of +1 isn't settled here either.", "A charge of +2 isn't counted, since in r²SCAN the last carrier at +2 lies on the host, and is repelled by the defect.", "As the Fermi level rises through the gap, the defect's charge seems to go from +2 to +1, then 0, then −1. (+2/+1) isn't settled, and came out 0.72 eV above the valence-band top and 2.52 eV below the conduction-band bottom. (+1/0) isn't settled, and came out 0.94 eV above the valence-band top and 2.30 eV below the conduction-band bottom. (0/−1) lies 1.85 eV above the valence-band top and 1.39 eV below the conduction-band bottom.", "Counting from the valence-band top, the study from r²SCAN's energies, in the same gap, has (+2/+1) at 0.65 eV; (+1/−1) at 0.68 eV. Not all of that study's levels are settled.", "At a charge of −1, it has 6 O at 2.00 Å, where U had 6 O at 2.07 Å. At a charge of 0, with one unpaired electron and 73% of the atoms' spin on one O, it has 6 O at 1.92 to 2.02 Å, where U had 6 O at 2.07 Å. At a charge of +1, it has 6 O at 1.90 to 2.04 Å, where U had 6 O at 2.07 Å, and 2 O atoms have moved 0.7 Å off their sites, and two O have formed a bond of 1.53 Å. At a charge of +2, with one unpaired electron and 93% of the atoms' spin on two O, it has 6 O at 1.87 to 2.20 Å, where U had 6 O at 2.07 Å, and lies 0.4 Å off the site, and 2 O atoms have moved 0.8 to 0.9 Å off their sites, and two O have formed a bond of 1.35 Å.", "At a charge of 0, HSE06 leaves a force of 1.4 eV/Å, net of any in the perfect cell, on an atom, so that state might gain up to some tenths of an eV by relaxing.", "Much of the conduction-band bottom lies on U, whose 5f levels r²SCAN misplaces, so the defect's levels are less sure than usual.", "HSE06 often makes so wide a gap too narrow, by a few tenths of an eV or, in the widest, by over 2 eV, so levels may lie further from one edge or both than is given, and one just inside the true gap may be missed.", "The remaining notes are on the crystal's structure and ground state.", "The crystal lies 19 meV per atom above another structure of this formula, one from our own calculations in space group I4/mmm."]}, "run_times": {"this_property": ["Our DFT code, r²SCAN single point (4 atoms, 128 k-points): 2 s on 4 vCPUs (AMD EPYC).", "Our DFT code, HSE06 single point (4 atoms, 128 k-points): 5 s on 16 vCPUs (Intel Xeon).", "Our DFT code, r²SCAN single point with band energies (4 atoms, 256 k-points, bands at 4 k-points): 6 s on 4 vCPUs (Intel Xeon).", "Our DFT code, r²SCAN DFPT Γ-point phonons, permittivity and Born charges with their ground state (4 atoms, 256 k-points, 256-point k-mesh for the field's response in a reduced basis, 800-point k-mesh for the sum of the electric susceptibility): 91 s on 4 vCPUs (Intel Xeon).", "pydefect, finite-size charge corrections, 24 runs: 1 to 3 s each on 4 vCPUs (AMD EPYC), summing to 50 s.", "Its runs, timed or not, include those on the perfect crystal, and the semilocal search for the defect's structures."]}}